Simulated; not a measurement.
{"material": "amorphous SiO₂/largely crystalline HfO₂ with an oxide layer of 75% Pm and 25% Lu", "family": "dipole layers between amorphous silica and largely crystalline hafnia", "design": {"dopant": "Pm", "codopant": "Lu", "share": 25}, "added_cations_1e14_per_cm2": {"Lu": 1.81, "Pm": 5.44}, "method": "Learned potentials made this structure. NEP89 quenched the two films, and PET-MAD relaxed them, and then, with every mass set to 25 u, melted the middle of the stack at 5000 K, held it at 3200 K for 4.5 ps, cooled it to 1400 K in 9 ps and then to 100 K, and relaxed it. r²SCAN in our DFT code at 500 eV (PAW, Γ point, dipole correction) then relaxed it for up to 12 steps, towards 0.12 eV/Å. Atoms tagged 0 stayed where the potentials put them, and those tagged 2 moved as one body. The undoped stacks' and crystalline oxides' values were calculated beforehand in our DFT code, with the same PAW files. A threshold shift is the vacuum step of a blank, which is the same stack with a layer of HfO₂, less this stack's. The learned potential is poor for open 4f shells, so it melted La in place of Pm, and only the DFT relaxation tells the two apart. There Pm is trivalent, with its 4f electrons held in the core, so their levels are left out of the gap.", "check_against_measurements": "This method missed its check: for six elements, differences between mean shifts were 0.32 V off, where 0.25 was allowed and predicting no change gives 0.44. That supports a large change's direction, and not its size. The other quantities are unchecked. No measured shift was compared for Lu. No measured shift was compared for Pm.", "limits": "There is no silicon channel, gate metal or fixed charge, and the layer was put at the interface by hand. The potentials have no explicit long-range electrostatics. PET-MAD's energies favour large dipoles more than r²SCAN's do, so it probably exaggerates differences between layers. The slab's free faces can set its gap. The melt's height is fixed by an assumed volume for each oxide, which the added thickness mostly repeats.", "note": "This is one small glass. Its step scatters from glass to glass by 0.6 to 1.2 V, depending on the layer, so only the mean of many is a prediction. A state's shares are as our DFT code divides it among the atoms, and another division would give other shares.", "caution": "Some of these results are doubtful; see the notes after them.", "zero_of_the_shifts": "The blank only adds HfO₂ to HfO₂, which should shift nothing, yet its vacuum step lies 0.26 ± 0.05 V from that of the stack with no layer, for an unknown cause. So the zero of these shifts is unsure by about that much, and those from the blank were mostly more negative than the measured ones.", "threshold_shift_of_all_cells_V": {"mean": -0.465, "standard_error": 0.071, "cells": 128, "mean_from_the_stack_with_no_layer": -0.201}, "r2SCAN": {"vacuum_step_hafnia_less_silica_eV": -1.402, "slab_gap_eV": 3.768, "highest_filled_state_shares": {"Si": 0.01, "O": 0.92, "Hf": 0.01, "Pm": 0.03, "Lu": 0.03}, "lowest_empty_state_shares": {"Si": 0.0, "O": 0.4, "Hf": 0.6, "Pm": 0.0, "Lu": 0.0}, "threshold_shift_V": -0.393, "largest_force_left_eV_per_angstrom": 0.585, "dopants": {"Lu": {"effective_coordination_number": 5.15, "oxygen_bond_angstrom": 2.21, "share_of_its_oxygens_on_Si": 0.27, "share_of_its_oxygens_on_Hf": 0.64}, "Pm": {"effective_coordination_number": 5.62, "oxygen_bond_angstrom": 2.388, "share_of_its_oxygens_on_Si": 0.33, "share_of_its_oxygens_on_Hf": 0.62}}, "Si_O_Si_bridges": 43, "oxygens_on_one_Si": 10, "O_O_bonds": 0}, "structure_from_the_learned_potentials": {"cell_angstrom": [10.5, 10.5, 29.0], "elements": "Si O O Si O O Si O O O O O O O O O O O Si Si O Si O O O O Si Si O O Si O O Si Si O Si O Si Si O O O O Si Si O O O O O O O Si Si O O O Si Si Si O O Si O O O Si O O O Si O O O O Hf O O O O Hf O O O O Hf O O O O O O Hf O Hf O O Hf O O O O Hf Hf Hf Hf Hf O Hf Hf Hf Hf O Hf Hf Hf O Hf O O O O Hf O Hf O O O O O O O O O O Hf O O Hf O Hf O O Pm Pm O O Pm O Lu Pm O O O O Lu O O O Pm O Pm O", "tags": "00100110100011011001000010011011101100100111100001101101110010010111010111121121111211222212122221221222112121112122112211122111221212221122211211111111111111111111", "positions_angstrom": [[9.808, 4.388, 5.89], [6.827, 3.411, 7.683], [9.749, 6.682, 11.934], [0.954, 9.727, 6.337], [6.502, 7.398, 5.341], [4.832, 6.694, 9.807], [2.978, 4.471, 8.992], [2.878, 5.903, 8.246], [8.614, 7.443, 9.692], [0.759, 0.532, 5.351], [5.803, 4.938, 5.893], [9.678, 7.114, 7.345], [7.263, 1.2, 11.404], [5.906, 9.603, 10.618], [9.866, 4.404, 7.504], [3.057, 8.381, 9.041], [9.906, 1.216, 11.802], [4.779, 7.23, 7.178], [6.358, 0.833, 6.325], [8.676, 0.397, 11.106], [8.28, 4.0, 5.495], [10.03, 7.358, 5.782], [0.396, 3.266, 5.397], [7.738, 0.859, 7.224], [6.094, 4.058, 10.339], [0.888, 8.255, 5.656], [6.811, 3.658, 6.087], [10.078, 6.991, 10.428], [2.394, 9.934, 11.088], [4.859, 0.7, 7.041], [0.101, 4.246, 8.952], [2.869, 7.344, 11.461], [5.619, 3.519, 13.01], [3.263, 0.778, 7.475], [5.798, 3.206, 8.966], [3.122, 4.815, 10.595], [3.914, 7.117, 8.521], [10.159, 9.804, 7.359], [5.862, 0.702, 10.687], [6.037, 6.415, 6.536], [4.265, 3.652, 8.502], [0.396, 3.326, 12.876], [4.409, 1.16, 11.363], [10.132, 3.264, 10.185], [3.895, 6.16, 11.061], [0.844, 1.93, 6.202], [7.196, 6.24, 7.695], [6.655, 10.052, 5.344], [10.175, 5.834, 5.215], [1.863, 1.988, 11.168], [1.611, 3.723, 8.674], [2.39, 1.992, 6.765], [0.668, 8.171, 10.2], [2.96, 0.901, 10.676], [7.415, 8.677, 5.738], [8.595, 9.471, 11.826], [0.119, 5.713, 9.606], [3.119, 0.943, 9.067], [9.21, 0.554, 7.871], [8.287, 7.394, 8.113], [0.335, 2.503, 11.471], [6.299, 2.237, 5.48], [8.869, 8.301, 5.094], [2.227, 8.478, 10.447], [10.222, 1.77, 7.402], [9.085, 3.032, 15.449], [5.877, 1.641, 9.328], [6.107, 4.559, 11.899], [7.6, 8.695, 7.381], [8.997, 0.391, 9.474], [2.43, 9.941, 7.005], [7.978, 1.862, 15.85], [2.783, 0.272, 20.242], [6.269, 2.659, 19.529], [6.185, 0.193, 20.246], [6.287, 9.032, 23.895], [6.333, 4.075, 17.923], [2.718, 10.489, 16.174], [2.789, 9.035, 23.897], [9.814, 5.3, 20.352], [6.69, 7.633, 19.162], [9.895, 9.347, 18.676], [8.204, 5.037, 18.164], [4.534, 6.629, 21.892], [2.806, 5.812, 20.099], [3.419, 2.39, 15.018], [4.532, 2.631, 23.469], [9.785, 6.593, 23.854], [1.036, 9.354, 22.083], [2.786, 3.78, 23.906], [2.794, 2.724, 19.408], [6.283, 1.338, 23.839], [6.533, 7.921, 14.184], [2.786, 10.469, 22.363], [1.028, 1.384, 21.884], [6.288, 10.47, 22.367], [4.532, 1.379, 21.883], [6.307, 5.353, 20.255], [9.787, 10.473, 22.369], [9.787, 9.037, 23.901], [9.565, 7.754, 19.832], [4.537, 9.352, 22.078], [8.036, 1.382, 21.887], [4.537, 7.885, 23.473], [1.081, 1.545, 19.644], [8.067, 1.527, 19.623], [1.033, 2.631, 23.474], [2.742, 9.396, 17.838], [6.28, 3.78, 23.896], [4.689, 6.607, 19.742], [8.115, 6.3, 19.782], [0.867, 6.508, 19.77], [8.038, 7.886, 23.474], [4.268, 8.376, 18.94], [6.284, 5.22, 22.372], [2.784, 5.221, 22.379], [5.078, 3.622, 14.897], [3.808, 5.118, 15.34], [1.036, 7.888, 23.478], [9.784, 1.341, 23.844], [4.805, 2.884, 17.204], [9.808, 0.272, 20.274], [4.823, 5.511, 18.072], [9.786, 5.223, 22.38], [8.039, 6.632, 21.891], [9.821, 3.816, 17.342], [0.979, 0.1, 18.264], [9.796, 2.63, 19.258], [8.036, 4.106, 22.086], [8.04, 9.354, 22.081], [7.883, 2.402, 17.478], [2.786, 6.592, 23.85], [8.029, 10.35, 18.491], [2.782, 1.338, 23.834], [1.035, 4.107, 22.091], [6.289, 6.59, 23.844], [6.131, 9.444, 18.568], [6.096, 9.329, 16.575], [4.531, 4.103, 22.081], [8.034, 2.634, 23.473], [9.783, 3.782, 23.906], [4.437, 1.578, 19.79], [4.495, 0.306, 18.199], [1.032, 6.634, 21.896], [0.639, 7.049, 16.165], [2.777, 4.219, 17.393], [2.952, 7.83, 16.54], [7.476, 5.288, 12.248], [5.084, 7.006, 15.785], [1.23, 8.113, 18.576], [8.13, 8.885, 15.292], [1.094, 2.112, 14.931], [8.677, 0.46, 15.503], [9.465, 7.255, 14.675], [0.377, 4.753, 15.7], [9.378, 8.453, 17.011], [4.621, 0.882, 16.139], [0.971, 2.628, 17.208], [5.01, 5.839, 12.164], [6.443, 1.924, 15.28], [9.355, 5.16, 13.616], [0.664, 5.354, 18.133], [7.021, 7.893, 11.827], [6.426, 4.74, 15.977]]}, "structure_after_r2SCAN": {"cell_angstrom": [10.5, 10.5, 29.0], "elements": "Si O O Si O O Si O O O O O O O O O O O Si Si O Si O O O O Si Si O O Si O O Si Si O Si O Si Si O O O O Si Si O O O O O O O Si Si O O O Si Si Si O O Si O O O Si O O O Si O O O O Hf O O O O Hf O O O O Hf O O O O O O Hf O Hf O O Hf O O O O Hf Hf Hf Hf Hf O Hf Hf Hf Hf O Hf Hf Hf O Hf O O O O Hf O Hf O O O O O O O O O O Hf O O Hf O Hf O O Pm Pm O O Pm O Lu Pm O O O O Lu O O O Pm O Pm O", "tags": "00100110100011011001000010011011101100100111100001101101110010010111010111121121111211222212122221221222112121112122112211122111221212221122211211111111111111111111", "positions_angstrom": [[9.808, 4.388, 5.89], [6.827, 3.411, 7.683], [10.085, 6.723, 11.819], [0.954, 9.727, 6.337], [6.502, 7.398, 5.341], [4.832, 6.734, 9.811], [2.987, 4.475, 9.0], [2.878, 5.903, 8.246], [8.649, 7.47, 9.69], [0.759, 0.532, 5.351], [5.803, 4.938, 5.893], [9.678, 7.114, 7.345], [7.265, 1.202, 11.4], [5.94, 9.649, 10.446], [9.866, 4.404, 7.504], [3.107, 8.417, 9.017], [9.942, 1.198, 11.717], [4.779, 7.23, 7.178], [6.358, 0.833, 6.325], [8.666, 0.389, 11.118], [8.28, 4.0, 5.495], [10.03, 7.358, 5.782], [0.396, 3.266, 5.397], [7.738, 0.859, 7.224], [6.188, 4.238, 10.166], [0.888, 8.255, 5.656], [6.811, 3.658, 6.087], [10.186, 7.036, 10.306], [2.398, 9.951, 11.091], [4.859, 0.7, 7.041], [0.125, 4.256, 8.919], [2.826, 7.372, 11.421], [5.664, 3.622, 12.724], [3.263, 0.778, 7.475], [5.803, 3.254, 8.938], [3.154, 4.832, 10.602], [3.914, 7.117, 8.521], [10.159, 9.804, 7.359], [5.868, 0.734, 10.659], [6.037, 6.415, 6.536], [4.265, 3.652, 8.502], [0.343, 3.405, 12.721], [4.416, 1.126, 11.381], [10.106, 3.264, 10.107], [3.88, 6.202, 11.062], [0.844, 1.93, 6.202], [7.196, 6.24, 7.695], [6.655, 10.052, 5.344], [10.175, 5.834, 5.215], [1.868, 2.012, 11.112], [1.632, 3.71, 8.677], [2.39, 1.992, 6.765], [0.694, 8.272, 10.006], [2.967, 0.914, 10.668], [7.415, 8.677, 5.738], [8.536, 9.532, 12.029], [0.194, 5.751, 9.486], [3.145, 0.939, 9.066], [9.21, 0.554, 7.871], [8.287, 7.394, 8.113], [0.33, 2.518, 11.386], [6.299, 2.237, 5.48], [8.869, 8.301, 5.094], [2.234, 8.524, 10.387], [10.222, 1.77, 7.402], [8.933, 3.53, 15.029], [5.871, 1.71, 9.351], [6.21, 4.705, 11.718], [7.6, 8.695, 7.381], [8.96, 0.309, 9.48], [2.43, 9.941, 7.005], [7.85, 2.309, 15.379], [2.608, 0.854, 19.57], [6.102, 3.211, 18.977], [6.031, 0.72, 19.555], [6.12, 9.606, 23.212], [6.14, 4.658, 17.448], [2.483, 11.005, 15.46], [2.622, 9.609, 23.214], [9.646, 5.895, 19.682], [6.492, 8.119, 18.332], [9.744, 9.912, 17.88], [8.065, 5.556, 17.551], [4.367, 7.204, 21.209], [2.63, 6.373, 19.474], [3.19, 2.969, 14.65], [4.365, 3.206, 22.785], [9.618, 7.167, 23.17], [0.869, 9.928, 21.4], [2.618, 4.354, 23.223], [2.671, 3.33, 18.793], [6.116, 1.913, 23.156], [6.529, 8.23, 13.723], [2.619, 11.043, 21.68], [0.861, 1.958, 21.2], [6.121, 11.044, 21.683], [4.364, 1.953, 21.2], [6.129, 5.905, 19.548], [9.62, 11.048, 21.686], [9.62, 9.611, 23.218], [9.372, 8.31, 19.016], [4.37, 9.926, 21.394], [7.869, 1.957, 21.204], [4.37, 8.46, 22.79], [0.942, 2.127, 18.908], [7.888, 2.001, 18.978], [0.866, 3.206, 22.79], [2.586, 9.892, 17.165], [6.113, 4.354, 23.213], [4.484, 7.166, 19.078], [7.949, 6.878, 19.098], [0.711, 7.085, 19.124], [7.871, 8.46, 22.791], [4.073, 8.957, 18.358], [6.117, 5.794, 21.689], [2.617, 5.795, 21.696], [4.903, 4.148, 14.506], [3.652, 5.678, 14.799], [0.869, 8.462, 22.795], [9.617, 1.915, 23.161], [4.684, 3.468, 16.647], [9.654, 0.798, 19.559], [4.569, 6.054, 17.443], [9.619, 5.797, 21.697], [7.872, 7.206, 21.208], [9.688, 4.329, 16.875], [0.854, 0.621, 17.562], [9.603, 3.205, 18.732], [7.869, 4.68, 21.403], [7.873, 9.929, 21.398], [7.73, 2.863, 16.992], [2.619, 7.167, 23.166], [7.851, 10.799, 17.79], [2.615, 1.912, 23.151], [0.868, 4.681, 21.408], [6.122, 7.164, 23.161], [5.935, 9.973, 17.869], [5.662, 9.853, 15.912], [4.364, 4.677, 21.398], [7.867, 3.208, 22.79], [9.616, 4.357, 23.222], [4.265, 2.156, 19.107], [4.288, 0.872, 17.521], [0.865, 7.208, 21.212], [0.628, 7.447, 15.642], [2.602, 4.691, 16.73], [2.832, 8.34, 15.895], [7.545, 5.502, 12.016], [4.984, 7.472, 15.311], [1.11, 8.638, 17.908], [8.338, 9.287, 14.288], [1.042, 2.271, 14.726], [8.604, 0.952, 14.97], [9.422, 7.456, 14.247], [0.43, 5.108, 15.238], [9.571, 9.124, 16.115], [4.485, 1.279, 15.448], [0.842, 3.092, 16.888], [5.078, 5.969, 12.111], [6.31, 2.36, 14.869], [9.432, 5.333, 13.393], [0.562, 5.906, 17.521], [6.905, 7.903, 11.524], [6.258, 5.305, 15.475]]}, "notes_on_the_results": {"known_limit": "Where our DFT code holds a lanthanide's 4f shell in the core, it uses pslibrary's PAW files with an added f projector. That projector was set by agreement with VASP, so a repeat in VASP isn't wholly independent. "}, "run_times": ["melt and quench of 2 cells with the learned potential PET-MAD, 64 runs (164 atoms): 3,929 to 6,379 s each on 4 vCPUs (AMD EPYC).", "r²SCAN relaxation in our DFT code, 128 runs (164 atoms): 197 to 1,053 s each on 16 vCPUs (AMD EPYC, Intel Xeon).", "HSE06 single point in our DFT code, 4 runs (164 atoms): 778 to 956 s each on 16 vCPUs (AMD EPYC, Intel Xeon)."]}